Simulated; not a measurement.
{"formula": "SrSc2Pt2", "space_group": "I4/mmm", "property": "relaxed structure and formation energy", "method": {"name": "r²SCAN", "program": "our DFT code", "known_error": "On alloys and other crystals with few anions or none in our tests, it missed measured formation enthalpies by 0.05 eV per atom and volumes by 1.5% on average. Its competing phases and elements may have used one too. Put on one zero, their energies agreed within 0.13 meV per atom in nine of ten, but about one magnetic run in fifty ended in another state."}, "notes": ["A learned potential took the relaxation's first steps, and DFT finished it. No distortion of lower symmetry was looked for, except any that an order of spins or orbitals brings, so the crystal may be unstable against one.", "The values with spin–orbit coupling rest on a further run, with no atom moved. All the others leave it out. In our tests on six compounds, our DFT code and VASP differed by 0.01 eV per atom on average in the coupling's effect on the formation energy.", "The hull is built from a list of measured and predicted phases of these elements, in the same method. Most of those were relaxed by a learned potential and then loosely by DFT, which in a few left the potential's cell as it was.", "In our tests the cohesive energies of 22 transition metals missed by 0.4 eV per atom on average, and a compound carries its elements' errors in proportion.", "The states at the Fermi level are averaged over about 0.1 eV.", "Our list of phases has no other structure of this formula, so none was compared."], "values": {"formation_energy_eV_per_atom": -1.069, "energy_above_hull_meV_per_atom": 0, "cohesive_energy_eV_per_atom": 5.31, "band_gap_eV": 0.0, "states_at_fermi_level_per_eV_per_atom": 0.56, "unenhanced_sommerfeld_coefficient_mJ_per_K2_per_mol_of_atoms": 1.31, "density_g_per_cm3": 8.09, "volume_Å3_per_atom": 23.32, "magnetic_order": "none", "formation_energy_with_spin_orbit_eV_per_atom": -1.059, "band_gap_with_spin_orbit_eV": 0.0, "states_at_fermi_level_with_spin_orbit_per_eV_per_atom": 0.47, "dimensions_of_bonding": 3, "is_polar": false, "nearest_neighbours_Å": {"Sc–Pt": 2.72, "Sr–Pt": 3.45}, "neighbours": {"Sr": "8 Pt at 3.45 Å and 8 Sc at 3.67 Å", "Sc": "4 Pt at 2.72 Å, 4 Sc at 3.16 Å and 4 Sr at 3.67 Å [distorted cuboctahedron]", "Pt": "4 Sc at 2.72 Å, 1 Pt at 2.74 Å and 4 Sr at 3.45 Å"}, "lowest_mixture_of_other_formulas": [{"formula": "ScPt", "space_group": "Cmcm", "share_of_atoms": 0.5, "formation_energy_eV_per_atom": -1.32, "structure_is_from": "OQMD"}, {"formula": "Sc3Pt2", "space_group": "P-3m1", "share_of_atoms": 0.25, "formation_energy_eV_per_atom": -1.157, "structure_is_from": "OQMD"}, {"formula": "Sr4Pt", "space_group": "Cmce", "share_of_atoms": 0.25, "formation_energy_eV_per_atom": -0.469, "structure_is_from": "Alexandria"}], "energy_above_that_mixture_meV_per_atom": -3}, "structure": {"cell": {"a": 4.475, "c": 11.643}, "sites": [["Sr", "2a", 0, 0, 0], ["Sc", "4d", 0, 0.5, 0.25], ["Pt", "4e", 0, 0, 0.3825]], "relaxed_in": "r²SCAN", "before_relaxation": {"source": "a calculated one from the Open Quantum Materials Database", "space_group": "I4/mmm", "cell": {"a": 4.463, "c": 11.74}, "sites": [["Sr", "2a", 0, 0, 0], ["Sc", "4d", 0, 0.5, 0.25], ["Pt", "4e", 0, 0, 0.3819]]}}, "notes_on_the_results": {"notes": ["The formation energy is relative to fcc Sr (ferromagnetic in r²SCAN, unlike the real metal; the moments lower it by about 8 meV per atom), hcp Sc (ferromagnetic in r²SCAN, unlike the real metal; the moments lower it by about 40 meV per atom) and fcc Pt.", "The ScPt in the mixture lies 15 meV per atom below a measured form, which is in space group Pm-3m (COD 1523662).", "The relaxed crystal is itself among the listed phases, one from OQMD.", "No lower state came from starting with parallel or opposed spins."]}, "run_times": {"relaxation_and_ground_state": ["The learned potential PET-MAD, first guess at the structure, which DFT may not use (5 atoms): 11 s on 4 vCPUs (Intel Xeon).", "Our DFT code, r²SCAN single point, 11 runs: from 6 s (5 atoms, 256 k-points, light settings) to 26 s (10 atoms, 128 k-points, spin-polarised, light settings) on 4 vCPUs (AMD EPYC), summing to 2.5 min.", "Our DFT code, r²SCAN relaxation (5 atoms, 400 k-points, 5 steps): 18 s on 4 vCPUs (AMD EPYC).", "Our DFT code, r²SCAN single point with band energies (5 atoms, 400 k-points, bands at 172 k-points): 15 s on 4 vCPUs (AMD EPYC).", "Our DFT code, r²SCAN single point with density of states (5 atoms, 147 k-points, 1,176-point k-mesh for the density of states): 11 s on 4 vCPUs (AMD EPYC).", "Our DFT code, r²SCAN+SOC single point with density of states (5 atoms, 147 k-points, 1,176-point k-mesh for the density of states): 11 s on 16 vCPUs (AMD EPYC).", "Together these used 17 vCPU-minutes."]}}